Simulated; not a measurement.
{"material": "LuSi on Ga₂AsP(001)", "family": "metallic compounds on III–V and II–VI semiconductors", "design": {"semiconductor": "Ga2AsP", "face": "(001)", "contact": "LuSi"}, "name": "LuSi on Ga₂AsP(001)", "semiconductor": "Ga2AsP", "semiconductor_face": "(001)", "contact": "LuSi", "contact_structure": "CrB type", "contact_space_group": "Cmcm", "spin": "none, so any magnetic order is left out", "terminating_element": null, "segregated_element": null, "method": "Periodic cells of alternating semiconductor and contact, each with two interfaces and its own orientation of the contact, which takes the strain. The learned potential PET-MAD chose each cell's endings and arrangement. Our DFT code then relaxed all but the semiconductor's middle in r²SCAN (PAW, 480 eV). A barrier joins r²SCAN's Fermi level to the bulk's HSE06 band edges through the electrostatic potential in that middle, with spin–orbit coupling in the valence edge. It and the interface energy are means of the cell's two interfaces. The interface energy is against the bulk semiconductor and the strained contact, whose strain energy is the learned potential's, at the chemical potentials given, which are in the middle of any range that is left free, and against the pure element for any added atoms. That with no reservoir has each cell at the potentials that favour it least, of those that the two crystals allow with the difference between the two mixed elements held as given. A relaxation has settled once its forces are under 0.12 eV/Å and the next step promises under 0.03 eV, or once they are under 0.35 eV/Å and two steps have gained under 0.03 eV.", "check_against_measurements": {"summary": "This method failed its comparison with measurements on such contacts. Against 47 published barriers of cleanly laid contacts on III–V crystals, nearly all pure metals and two on an antimony-covered face, it was 0.30 eV off (root mean square), and 0.19 eV too low on average. The difference between two contacts on one crystal was 0.22 eV off, which is worse than the 0.17 eV of predicting none, though the difference between two semiconductors under one metal did beat that. These compounds, the ordered alloys and interface energies are unchecked. So these values are this method's, and aren't known to be a real contact's.", "properties": {}}, "known_limit": "Where our DFT code holds a lanthanide's 4f shell in the core, it uses pslibrary's PAW files with an added f projector. That projector was set by agreement with VASP, so a repeat in VASP isn't wholly independent.", "notes": ["arsenic's chemical potential is against its layers as r²SCAN relaxed them, which lie much further apart than in grey arsenic", "the 4f electrons of Lu are held in the core, as for a trivalent atom", "every interface is clean and at 0 K; the search lets the outer 3 to 4 Å of each crystal mix, which for a reactive metal can take up most or all of the contact, as that may be only 11 Å thick", "the search is short and can miss the lowest arrangement, and the barriers have no image lowering or band bending", "the k-mesh is shifted to leave out the zone's centre, so states at a band's very edge aren't sampled; a negative barrier means that the Fermi level lies in the band, and its size is rough", "VASP supplied the band edges' small steps from the k-mesh to the true extrema, and the spin–orbit shift", "the two mixed elements' chemical potentials differ as the energies of formation of GaAs and GaP do, or as nearly as the contact allows", "Ga₂AsP is an ordered crystal, which stands for the alloy with equal parts"], "caution": "Some of these results are doubtful; see the notes after them.", "electron_barrier_eV": 0.88, "hole_barrier_eV": 0.93, "hse06_band_gap_eV": 1.81, "interface_energy_J_per_m2": -0.84, "interface_energy_with_no_reservoir_J_per_m2": 0.6, "values_are": "means over the cells", "cells_without_a_result": 0, "barrier_standard_error_eV": 0.34, "barrier_standard_error_is": "from these cells' scatter", "chemical_potentials_against_the_elements_eV": {"Ga": -0.44, "As": -0.44, "P": -0.59, "Lu": -0.87, "Si": -0.87}, "cells": [{"contact_face": "(010)", "contact_strains_percent": [4.8, -5.3], "area_angstrom2": 61.8, "formula": "As20Ga36Lu27P20Si16", "electron_barrier_eV": 1.21, "hole_barrier_eV": 0.59, "interface_energy_J_per_m2": -0.89, "rough_electron_barriers_at_the_semiconductors_upper_and_lower_faces_from_the_field_in_its_middle_eV": [1.36, 1.07], "k_mesh": [4, 4, 1], "largest_force_eV_per_angstrom": 0.064, "relaxation_settled": true, "thickest_mixed_layer_angstrom": 2.6, "contact_atoms": 43, "contact_atoms_over_3.6_angstrom_from_the_semiconductors": 24, "structure_from_the_learned_potential": {"lattice_angstrom": [[7.861, 0.0, 0.0], [0.0, 7.861, 0.0], [1.973, 1.972, 40.803]], "species": ["Si", "Si", "Si", "Si", "Lu", "Lu", "Lu", "Lu", "Lu", "Lu", "Lu", "Lu", "P", "P", "P", "P", "Ga", "Ga", "Ga", "Ga", "Lu", "Lu", "As", "As", "As", "As", "Ga", "Ga", "Ga", "Ga", "P", "P", "P", "P", "Ga", "Ga", "Ga", "Ga", "As", "As", "As", "As", "Ga", "Ga", "Ga", "Ga", "P", "P", "P", "P", "Ga", "Ga", "Ga", "Ga", "As", "As", "As", "As", "Ga", "Ga", "Ga", "Ga", "P", "P", "P", "P", "Ga", "Ga", "Ga", "Ga", "As", "As", "As", "As", "Ga", "Ga", "Ga", "Ga", "P", "P", "P", "P", "Lu", "Ga", "Ga", "Ga", "Ga", "As", "As", "As", "As", "Lu", "Lu", "Lu", "Lu", "Lu", "Lu", "Lu", "Lu", "Si", "Si", "Si", "Si", "Si", "Si", "Si", "Si", "Lu", "Lu", "Lu", "Lu", "Lu", "Lu", "Lu", "Lu", "Si", "Si", "Si", "Si"], "cartesian_positions_angstrom": [[7.867, 3.949, -17.048], [3.912, 3.949, -17.049], [3.936, 7.879, -17.049], [7.842, 7.88, -17.048], [1.961, 5.927, -16.399], [5.891, 1.997, -16.399], [5.891, 5.901, -16.398], [1.96, 1.971, -16.398], [3.969, 7.88, -14.102], [0.04, 3.949, -14.1], [3.871, 3.95, -14.096], [7.801, 7.881, -14.093], [5.885, 2.095, -13.68], [1.955, 6.026, -13.68], [1.955, 1.873, -13.677], [5.885, 5.804, -13.677], [4.701, 7.851, -11.314], [0.765, 3.919, -11.31], [3.154, 3.924, -11.307], [7.09, 7.854, -11.302], [5.89, 3.943, -11.265], [1.965, 0.011, -11.265], [3.93, 1.962, -9.821], [3.929, 5.895, -9.818], [-0.0, 5.892, -9.819], [-0.001, 1.964, -9.815], [1.966, 1.993, -8.3], [5.89, 1.931, -8.301], [5.895, 5.925, -8.3], [1.961, 5.863, -8.301], [5.896, -0.003, -6.949], [5.896, 3.929, -6.972], [1.966, 7.859, -6.97], [1.966, 3.928, -6.951], [0.0, 0.0, -5.61], [7.861, 3.931, -5.61], [3.93, 7.862, -5.61], [3.93, 3.931, -5.61], [0.0, 1.965, -4.171], [0.0, 5.896, -4.171], [3.93, 1.965, -4.171], [3.93, 5.896, -4.171], [5.896, 1.965, -2.731], [5.896, 5.896, -2.731], [1.965, 1.965, -2.731], [1.965, 5.896, -2.731], [5.896, 0.0, -1.39], [5.896, 3.931, -1.39], [1.965, 7.862, -1.39], [1.965, 3.931, -1.39], [0.0, 0.0, -0.048], [7.861, 3.931, -0.048], [3.93, 7.862, -0.048], [3.93, 3.931, -0.048], [0.0, 1.965, 1.39], [0.0, 5.896, 1.39], [3.93, 1.965, 1.39], [3.93, 5.896, 1.39], [5.896, 1.965, 2.83], [5.896, 5.896, 2.83], [1.965, 1.965, 2.83], [1.965, 5.896, 2.83], [5.896, 0.0, 4.172], [5.896, 3.931, 4.172], [1.965, 7.862, 4.172], [1.965, 3.931, 4.172], [0.0, 0.0, 5.513], [7.861, 3.931, 5.513], [3.93, 7.862, 5.513], [3.93, 3.931, 5.513], [-0.002, 1.964, 6.93], [-0.003, 5.896, 6.961], [3.928, 1.964, 6.932], [3.93, 5.896, 6.991], [1.974, 1.961, 8.35], [5.882, 1.96, 8.348], [5.921, 5.899, 8.427], [1.936, 5.898, 8.428], [5.91, 3.878, 9.773], [1.955, 3.879, 9.775], [5.915, 0.047, 9.784], [1.946, 0.047, 9.783], [-0.011, 1.962, 11.093], [0.003, 4.688, 11.177], [0.004, 7.094, 11.22], [3.934, 3.929, 11.218], [3.929, 0.029, 11.22], [1.914, 1.994, 13.521], [5.955, 1.993, 13.522], [5.882, 5.928, 13.707], [1.986, 5.927, 13.706], [3.935, 3.964, 14.037], [3.935, 0.031, 14.041], [0.004, 3.996, 14.056], [0.005, 7.86, 14.075], [1.966, 1.994, 16.376], [5.901, 1.994, 16.376], [1.972, 5.924, 16.453], [5.895, 5.924, 16.454], [3.932, 0.045, 17.045], [3.933, 3.945, 17.044], [0.002, 3.949, 17.054], [0.002, 0.04, 17.057], [5.899, 3.944, 18.614], [5.898, 0.041, 18.614], [1.97, 3.944, 18.614], [1.97, 0.041, 18.614], [3.936, 1.993, 19.314], [3.936, 5.923, 19.311], [0.006, 1.993, 19.314], [0.005, 5.924, 19.317], [5.896, 3.956, 21.494], [5.896, 0.026, 21.494], [1.966, 3.957, 21.494], [1.966, 0.026, 21.494], [3.93, 1.992, 22.19], [3.931, 5.922, 22.19], [0.001, 1.992, 22.193], [-0.0, 5.923, 22.189]]}, "structure_relaxed_in_r2scan": {"lattice_angstrom": [[7.861, 0.0, 0.0], [0.0, 7.861, 0.0], [1.972, 1.98, 41.0]], "species": ["Si", "Si", "Si", "Si", "Lu", "Lu", "Lu", "Lu", "Lu", "Lu", "Lu", "Lu", "P", "P", "P", "P", "Ga", "Ga", "Ga", "Ga", "Lu", "Lu", "As", "As", "As", "As", "Ga", "Ga", "Ga", "Ga", "P", "P", "P", "P", "Ga", "Ga", "Ga", "Ga", "As", "As", "As", "As", "Ga", "Ga", "Ga", "Ga", "P", "P", "P", "P", "Ga", "Ga", "Ga", "Ga", "As", "As", "As", "As", "Ga", "Ga", "Ga", "Ga", "P", "P", "P", "P", "Ga", "Ga", "Ga", "Ga", "As", "As", "As", "As", "Ga", "Ga", "Ga", "Ga", "P", "P", "P", "P", "Lu", "Ga", "Ga", "Ga", "Ga", "As", "As", "As", "As", "Lu", "Lu", "Lu", "Lu", "Lu", "Lu", "Lu", "Lu", "Si", "Si", "Si", "Si", "Si", "Si", "Si", "Si", "Lu", "Lu", "Lu", "Lu", "Lu", "Lu", "Lu", "Lu", "Si", "Si", "Si", "Si"], "cartesian_positions_angstrom": [[7.871, 3.943, -17.1], [3.908, 3.943, -17.1], [3.94, 7.874, -17.097], [7.838, 7.874, -17.097], [1.959, 5.918, -16.485], [5.889, 1.99, -16.485], [5.889, 5.897, -16.485], [1.959, 1.969, -16.485], [3.981, 7.875, -14.117], [0.052, 3.944, -14.114], [3.866, 3.944, -14.115], [7.798, 7.875, -14.115], [5.889, 2.085, -13.771], [1.959, 6.015, -13.771], [1.959, 1.871, -13.77], [5.889, 5.801, -13.771], [4.693, 7.862, -11.31], [0.76, 3.931, -11.306], [3.159, 3.931, -11.307], [7.092, 7.862, -11.306], [5.89, 3.935, -11.375], [1.962, 0.004, -11.376], [3.928, 1.967, -9.813], [3.928, 5.898, -9.813], [-0.003, 5.898, -9.812], [-0.002, 1.967, -9.812], [1.963, 1.97, -8.294], [5.893, 1.963, -8.295], [5.893, 5.9, -8.294], [1.963, 5.894, -8.295], [5.895, 0.001, -6.958], [5.895, 3.931, -6.948], [1.965, 7.862, -6.948], [1.965, 3.932, -6.958], [0.0, 0.0, -5.61], [7.861, 3.931, -5.61], [3.93, 7.862, -5.61], [3.93, 3.931, -5.61], [0.0, 1.965, -4.171], [0.0, 5.896, -4.171], [3.93, 1.965, -4.171], [3.93, 5.896, -4.171], [5.896, 1.965, -2.731], [5.896, 5.896, -2.731], [1.965, 1.965, -2.731], [1.965, 5.896, -2.731], [5.896, 0.0, -1.39], [5.896, 3.931, -1.39], [1.965, 7.862, -1.39], [1.965, 3.931, -1.39], [0.0, 0.0, -0.048], [7.861, 3.931, -0.048], [3.93, 7.862, -0.048], [3.93, 3.931, -0.048], [0.0, 1.965, 1.39], [0.0, 5.896, 1.39], [3.93, 1.965, 1.39], [3.93, 5.896, 1.39], [5.896, 1.965, 2.83], [5.896, 5.896, 2.83], [1.965, 1.965, 2.83], [1.965, 5.896, 2.83], [5.896, 0.0, 4.172], [5.896, 3.931, 4.172], [1.965, 7.862, 4.172], [1.965, 3.931, 4.172], [0.0, 0.0, 5.513], [7.861, 3.931, 5.513], [3.93, 7.862, 5.513], [3.93, 3.931, 5.513], [-0.001, 1.965, 6.918], [-0.001, 5.896, 6.952], [3.93, 1.965, 6.933], [3.93, 5.896, 6.965], [1.964, 1.962, 8.346], [5.895, 1.963, 8.347], [5.91, 5.897, 8.407], [1.949, 5.897, 8.407], [5.93, 3.892, 9.749], [1.927, 3.892, 9.748], [5.932, 0.036, 9.753], [1.926, 0.036, 9.752], [-0.001, 1.969, 11.193], [-0.002, 4.684, 11.188], [-0.002, 7.113, 11.213], [3.928, 3.95, 11.152], [3.928, 0.007, 11.152], [1.917, 1.992, 13.647], [5.946, 1.992, 13.648], [5.879, 5.924, 13.83], [1.983, 5.924, 13.83], [3.931, 3.97, 13.965], [3.931, 0.018, 13.964], [0.001, 4.003, 14.052], [0.001, 7.846, 14.068], [1.968, 1.993, 16.474], [5.895, 1.993, 16.474], [1.974, 5.923, 16.558], [5.889, 5.923, 16.558], [3.931, 0.052, 17.133], [3.931, 3.934, 17.133], [0.001, 3.941, 17.104], [0.001, 0.044, 17.105], [5.895, 3.943, 18.754], [5.894, 0.042, 18.754], [1.968, 3.943, 18.754], [1.968, 0.042, 18.754], [3.931, 1.992, 19.408], [3.931, 5.923, 19.391], [0.001, 1.992, 19.387], [0.001, 5.923, 19.385], [5.9, 3.957, 21.623], [5.9, 0.028, 21.623], [1.962, 3.957, 21.623], [1.962, 0.028, 21.623], [3.931, 1.992, 22.277], [3.931, 5.923, 22.232], [0.001, 1.992, 22.236], [0.0, 5.923, 22.263]]}}, {"contact_face": "(010)", "contact_strains_percent": [4.8, -5.3], "area_angstrom2": 77.2, "formula": "As25Ga45Lu33P25Si20", "electron_barrier_eV": 0.54, "hole_barrier_eV": 1.27, "interface_energy_J_per_m2": -0.79, "rough_electron_barriers_at_the_semiconductors_upper_and_lower_faces_from_the_field_in_its_middle_eV": [0.49, 0.59], "k_mesh": [4, 4, 1], "largest_force_eV_per_angstrom": 0.055, "relaxation_settled": true, "thickest_mixed_layer_angstrom": 2.7, "contact_atoms": 53, "contact_atoms_over_3.6_angstrom_from_the_semiconductors": 30, "structure_from_the_learned_potential": {"lattice_angstrom": [[-7.861, 3.931, 0.0], [-3.93, -7.861, 0.0], [-0.615, 4.458, 40.379]], "species": ["Si", "Si", "Si", "Si", "Si", "Lu", "Lu", "Lu", "Lu", "Lu", "Lu", "Lu", "Lu", "Lu", "Lu", "P", "P", "P", "P", "P", "Ga", "Ga", "Ga", "Ga", "Lu", "Lu", "Ga", "As", "As", "As", "As", "As", "Ga", "Ga", "Ga", "Ga", "Ga", "P", "P", "P", "P", "P", "Ga", "Ga", "Ga", "Ga", "Ga", "As", "As", "As", "As", "As", "Ga", "Ga", "Ga", "Ga", "Ga", "P", "P", "P", "P", "P", "Ga", "Ga", "Ga", "Ga", "Ga", "As", "As", "As", "As", "As", "Ga", "Ga", "Ga", "Ga", "Ga", "P", "P", "P", "P", "P", "Ga", "Ga", "Ga", "Ga", "Ga", "As", "As", "As", "As", "As", "Ga", "Ga", "Ga", "Ga", "Ga", "P", "P", "P", "P", "P", "Lu", "Ga", "Ga", "Ga", "Ga", "Ga", "As", "As", "As", "As", "As", "Lu", "Lu", "Lu", "Lu", "Lu", "Lu", "Lu", "Lu", "Lu", "Lu", "Si", "Si", "Si", "Si", "Si", "Si", "Si", "Si", "Si", "Si", "Lu", "Lu", "Lu", "Lu", "Lu", "Lu", "Lu", "Lu", "Lu", "Lu", "Si", "Si", "Si", "Si", "Si"], "cartesian_positions_angstrom": [[-9.217, -2.508, -16.963], [-6.047, -0.138, -16.928], [-0.571, -0.935, -16.9], [-6.852, -5.657, -16.918], [-3.687, -3.292, -16.896], [-6.44, -2.891, -16.363], [-8.807, 0.234, -16.289], [-5.678, 2.598, -16.296], [-4.103, -6.048, -16.275], [-3.312, -0.541, -16.226], [-9.151, -2.552, -14.118], [-6.042, -0.115, -13.995], [-0.533, -1.006, -14.022], [-6.923, -5.569, -13.994], [-3.72, -3.302, -13.89], [-6.437, -2.809, -13.749], [-8.773, 0.183, -13.55], [-5.704, 2.659, -13.566], [-4.221, -6.157, -13.576], [-3.251, -0.48, -13.383], [-10.329, -1.301, -11.921], [-4.821, -0.077, -11.288], [-7.441, 0.01, -11.32], [-6.641, -3.954, -11.493], [-1.83, 0.41, -11.09], [-9.744, -4.062, -11.054], [-4.225, -3.81, -10.963], [-7.923, -5.898, -9.875], [-7.914, 2.101, -10.051], [-7.799, -2.053, -9.944], [-3.885, -1.798, -9.707], [-3.893, -5.967, -9.689], [-5.949, 1.913, -8.311], [-5.915, -1.945, -8.325], [-1.875, -1.926, -8.314], [-9.74, -1.975, -8.293], [-5.92, -5.899, -8.225], [-9.813, -3.954, -6.982], [-1.933, -3.919, -7.009], [-5.904, -3.911, -6.979], [-5.932, -0.01, -6.963], [-1.96, -0.012, -6.933], [-7.861, -3.931, -5.61], [-7.861, 0.0, -5.61], [-3.93, -3.931, -5.61], [-3.93, 0.0, -5.61], [0.0, 0.0, -5.61], [-7.861, -1.965, -4.171], [-7.861, 1.965, -4.171], [-3.93, -1.965, -4.171], [-3.93, 1.965, -4.171], [-3.93, -5.896, -4.171], [-9.826, -1.965, -2.731], [-1.965, -1.965, -2.731], [-5.896, -1.965, -2.731], [-5.896, 1.965, -2.731], [-5.896, -5.896, -2.731], [-9.826, -3.931, -1.39], [-1.965, -3.931, -1.39], [-5.896, -3.931, -1.39], [-5.896, 0.0, -1.39], [-1.965, 0.0, -1.39], [-7.861, -3.931, -0.048], [-7.861, 0.0, -0.048], [-3.93, -3.931, -0.048], [-3.93, 0.0, -0.048], [0.0, 0.0, -0.048], [-7.861, -1.965, 1.39], [-7.861, 1.965, 1.39], [-3.93, -1.965, 1.39], [-3.93, 1.965, 1.39], [-3.93, -5.896, 1.39], [-9.826, -1.965, 2.83], [-1.965, -1.965, 2.83], [-5.896, -1.965, 2.83], [-5.896, 1.965, 2.83], [-5.896, -5.896, 2.83], [-9.826, -3.931, 4.172], [-1.965, -3.931, 4.172], [-5.896, -3.931, 4.172], [-5.896, 0.0, 4.172], [-1.965, 0.0, 4.172], [-7.861, -3.931, 5.513], [-7.861, 0.0, 5.513], [-3.93, -3.931, 5.513], [-3.93, 0.0, 5.513], [0.0, 0.0, 5.513], [-7.849, -1.961, 6.957], [-7.911, 1.964, 6.983], [-3.878, -1.966, 6.984], [-3.943, 1.96, 6.957], [-3.931, -5.897, 6.974], [-5.923, 1.988, 8.34], [-5.868, -1.988, 8.339], [-9.797, -1.934, 8.364], [-5.924, -5.924, 8.363], [-1.963, -1.966, 8.514], [-5.895, -0.002, 9.65], [-5.858, -3.954, 9.717], [-9.859, -3.91, 9.721], [-1.929, 0.025, 10.009], [-1.997, -3.955, 10.015], [-3.921, -5.905, 10.822], [-7.855, -3.939, 11.123], [-4.068, -0.34, 11.108], [-7.715, 0.336, 11.114], [-4.1, -2.955, 11.204], [-7.692, 2.944, 11.213], [-5.044, -4.421, 13.232], [-10.654, -3.462, 13.235], [-7.414, -1.177, 13.216], [-4.353, 1.154, 13.219], [-1.951, -1.971, 13.463], [-10.144, -0.748, 13.856], [-1.621, 0.735, 13.861], [-7.848, -3.939, 13.833], [-4.679, -1.606, 13.838], [-7.086, 1.584, 13.842], [-5.096, -4.335, 16.095], [-10.603, -3.549, 16.097], [-7.453, -1.188, 16.1], [-4.316, 1.164, 16.1], [-1.954, -1.977, 16.186], [-7.848, -3.941, 16.717], [-10.204, -0.808, 16.731], [-5.492, -7.072, 16.732], [-7.054, 1.564, 16.739], [-4.712, -1.585, 16.74], [-6.28, -2.763, 18.307], [-8.63, 0.369, 18.322], [-3.14, -0.391, 18.323], [-5.49, 2.738, 18.307], [-3.92, -5.906, 18.302], [-5.886, -0.014, 19.007], [-8.241, 3.137, 19.004], [-6.672, -5.509, 19.009], [-9.031, -2.378, 19.005], [-3.531, -3.159, 19.008], [-6.285, -2.773, 21.198], [-8.64, 0.372, 21.182], [-3.138, -0.4, 21.188], [-5.488, 2.736, 21.192], [-3.927, -5.904, 21.191], [-5.88, -0.023, 21.871], [-8.246, 3.142, 21.86], [-6.676, -5.512, 21.906], [-9.03, -2.378, 21.893], [-3.534, -3.156, 21.878]]}, "structure_relaxed_in_r2scan": {"lattice_angstrom": [[-7.861, 3.931, 0.0], [-3.93, -7.861, 0.0], [-0.581, 4.394, 40.451]], "species": ["Si", "Si", "Si", "Si", "Si", "Lu", "Lu", "Lu", "Lu", "Lu", "Lu", "Lu", "Lu", "Lu", "Lu", "P", "P", "P", "P", "P", "Ga", "Ga", "Ga", "Ga", "Lu", "Lu", "Ga", "As", "As", "As", "As", "As", "Ga", "Ga", "Ga", "Ga", "Ga", "P", "P", "P", "P", "P", "Ga", "Ga", "Ga", "Ga", "Ga", "As", "As", "As", "As", "As", "Ga", "Ga", "Ga", "Ga", "Ga", "P", "P", "P", "P", "P", "Ga", "Ga", "Ga", "Ga", "Ga", "As", "As", "As", "As", "As", "Ga", "Ga", "Ga", "Ga", "Ga", "P", "P", "P", "P", "P", "Ga", "Ga", "Ga", "Ga", "Ga", "As", "As", "As", "As", "As", "Ga", "Ga", "Ga", "Ga", "Ga", "P", "P", "P", "P", "P", "Lu", "Ga", "Ga", "Ga", "Ga", "Ga", "As", "As", "As", "As", "As", "Lu", "Lu", "Lu", "Lu", "Lu", "Lu", "Lu", "Lu", "Lu", "Lu", "Si", "Si", "Si", "Si", "Si", "Si", "Si", "Si", "Si", "Si", "Lu", "Lu", "Lu", "Lu", "Lu", "Lu", "Lu", "Lu", "Lu", "Lu", "Si", "Si", "Si", "Si", "Si"], "cartesian_positions_angstrom": [[-9.242, -2.432, -16.985], [-6.087, -0.077, -16.903], [-0.599, -0.867, -16.933], [-6.878, -5.595, -16.977], [-3.719, -3.23, -16.891], [-6.477, -2.831, -16.388], [-8.831, 0.308, -16.283], [-5.712, 2.674, -16.339], [-4.13, -5.985, -16.334], [-3.343, -0.464, -16.248], [-9.176, -2.472, -14.157], [-6.055, -0.027, -13.969], [-0.573, -0.919, -14.043], [-6.988, -5.453, -14.144], [-3.747, -3.239, -13.888], [-6.438, -2.718, -13.754], [-8.8, 0.277, -13.506], [-5.748, 2.742, -13.589], [-4.229, -6.051, -13.629], [-3.27, -0.356, -13.356], [-10.264, -1.209, -11.922], [-4.73, -0.111, -11.263], [-7.4, 0.018, -11.269], [-6.541, -3.941, -11.69], [-1.872, 1.127, -11.375], [-9.689, -4.055, -11.07], [-4.183, -3.846, -10.888], [-7.956, -5.947, -9.757], [-7.847, 2.096, -9.984], [-7.77, -2.1, -9.954], [-3.938, -1.836, -9.642], [-3.843, -6.02, -9.643], [-5.994, 1.883, -8.282], [-5.94, -1.997, -8.29], [-1.872, -1.926, -8.369], [-9.682, -1.98, -8.278], [-5.924, -5.956, -8.237], [-9.809, -3.968, -6.957], [-1.93, -3.911, -6.995], [-5.904, -3.96, -6.953], [-5.933, -0.041, -6.928], [-1.956, -0.04, -6.919], [-7.861, -3.931, -5.61], [-7.861, 0.0, -5.61], [-3.93, -3.931, -5.61], [-3.93, 0.0, -5.61], [0.0, 0.0, -5.61], [-7.861, -1.965, -4.171], [-7.861, 1.965, -4.171], [-3.93, -1.965, -4.171], [-3.93, 1.965, -4.171], [-3.93, -5.896, -4.171], [-9.826, -1.965, -2.731], [-1.965, -1.965, -2.731], [-5.896, -1.965, -2.731], [-5.896, 1.965, -2.731], [-5.896, -5.896, -2.731], [-9.826, -3.931, -1.39], [-1.965, -3.931, -1.39], [-5.896, -3.931, -1.39], [-5.896, 0.0, -1.39], [-1.965, 0.0, -1.39], [-7.861, -3.931, -0.048], [-7.861, 0.0, -0.048], [-3.93, -3.931, -0.048], [-3.93, 0.0, -0.048], [0.0, 0.0, -0.048], [-7.861, -1.965, 1.39], [-7.861, 1.965, 1.39], [-3.93, -1.965, 1.39], [-3.93, 1.965, 1.39], [-3.93, -5.896, 1.39], [-9.826, -1.965, 2.83], [-1.965, -1.965, 2.83], [-5.896, -1.965, 2.83], [-5.896, 1.965, 2.83], [-5.896, -5.896, 2.83], [-9.826, -3.931, 4.172], [-1.965, -3.931, 4.172], [-5.896, -3.931, 4.172], [-5.896, 0.0, 4.172], [-1.965, 0.0, 4.172], [-7.861, -3.931, 5.513], [-7.861, 0.0, 5.513], [-3.93, -3.931, 5.513], [-3.93, 0.0, 5.513], [0.0, 0.0, 5.513], [-7.84, -1.963, 6.94], [-7.905, 1.962, 6.964], [-3.885, -1.963, 6.962], [-3.953, 1.964, 6.94], [-3.93, -5.896, 6.952], [-5.928, 1.996, 8.36], [-5.863, -1.996, 8.354], [-9.796, -1.944, 8.369], [-5.925, -5.922, 8.366], [-1.965, -1.967, 8.498], [-5.896, -0.002, 9.639], [-5.826, -3.958, 9.708], [-9.897, -3.903, 9.715], [-1.943, 0.028, 9.941], [-1.992, -3.961, 9.948], [-3.924, -5.912, 10.889], [-7.86, -3.935, 11.078], [-4.053, -0.3, 11.1], [-7.738, 0.292, 11.104], [-4.031, -2.943, 11.252], [-7.783, 2.93, 11.276], [-5.059, -4.43, 13.255], [-10.634, -3.45, 13.269], [-7.428, -1.175, 13.185], [-4.339, 1.155, 13.19], [-1.954, -1.973, 13.4], [-10.151, -0.747, 13.852], [-1.616, 0.728, 13.856], [-7.848, -3.943, 13.801], [-4.687, -1.608, 13.804], [-7.08, 1.589, 13.808], [-5.095, -4.332, 16.084], [-10.602, -3.549, 16.089], [-7.472, -1.193, 16.066], [-4.296, 1.173, 16.07], [-1.955, -1.974, 16.154], [-7.848, -3.942, 16.717], [-10.209, -0.81, 16.729], [-5.489, -7.068, 16.732], [-7.054, 1.555, 16.708], [-4.715, -1.576, 16.706], [-6.283, -2.756, 18.323], [-8.627, 0.373, 18.328], [-3.141, -0.391, 18.337], [-5.483, 2.734, 18.33], [-3.92, -5.903, 18.345], [-5.885, -0.011, 19.003], [-8.238, 3.137, 19.003], [-6.664, -5.507, 19.017], [-9.032, -2.373, 19.008], [-3.531, -3.152, 18.998], [-6.27, -2.766, 21.218], [-8.632, 0.384, 21.203], [-3.135, -0.391, 21.222], [-5.494, 2.739, 21.234], [-3.925, -5.905, 21.226], [-5.874, -0.013, 21.877], [-8.248, 3.151, 21.887], [-6.678, -5.505, 21.931], [-9.024, -2.379, 21.903], [-3.524, -3.156, 21.869]]}}], "notes_on_the_results": {"notes": ["in cells 1 and 2 the two interfaces together are rich in the semiconductor's anions, as the search could choose among a face's endings and add atoms; a real contact with fewer to draw on could have another barrier", "in all of its cells the two crystals have mixed, so the interface isn't abrupt: the barrier there is that of the mixed layer found, and not of the contact's own crystal and face, and the interface energy includes the heat of that reaction, as far as this thin cell and short search let it go", "the search could add or remove atoms at the chemical potentials given, as if from a reservoir, and the interface energy includes what that gained; had the two crystals been their only source, with pure elements left over or the alloy's proportions shifted, the same cells would give 0.60 J/m², or less if those elements reacted in turn", "along (001) this ordered alloy is a stack of pure planes, and the search tried only three of each face's four endings, so which parent compound's layer meets the contact, and a surplus of up to a plane, may come from that limit or from only a slight preference"]}, "run_times": ["structure search with the learned potential PET-MAD, 6 runs (115 to 151 atoms): 563 to 978 s each on 16 vCPUs (AMD EPYC).", "r²SCAN relaxation in our DFT code, 2 runs (119 to 148 atoms): 933 to 943 s each on 16 vCPUs (AMD EPYC, Intel Xeon).", "r²SCAN single point in our DFT code, 2 runs (119 to 148 atoms): 469 to 1,371 s each on 16 vCPUs (AMD EPYC)."]}